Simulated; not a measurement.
{"formula": "Sc2MgAg", "space_group": "P4/mmm", "property": "optical response and colour of a metal", "method": {"name": "r²SCAN", "program": "dft", "known_error": "In our tests on 21 metals, its reflectance near 633 nm missed the measured one by 4 percentage points in the median, but by 19 to 28 in copper, TiN and AuAl₂, and in an earlier test by 38 in VN."}, "notes": ["The spectrum is that of independent particles, without local fields or spin–orbit coupling. The free electrons' damping isn't calculated, but taken as 0.1 eV. The transitions between bands are smeared by 0.1 eV, and their lifetimes, which would smooth peaks and dips, are left out.", "A reflectance is a flat surface's at normal incidence, and the colour is that of its mirror reflection in daylight. They and ε are means over polarisations. The film is free-standing and has that mean ε, and the sunlight is AM1.5G. The sphere is far smaller than the wavelength, and a value for a range is a mean over photon energy.", "r²SCAN puts the filled d bands of Ag too high, so any transitions from them begin too low, in a true metal by some tenths of an eV.", "The lowest plasmon is taken as the first energy at which ε₁ rises through zero with an ε₂ under 2, or under 5 if that zero is sharp. The strongest peak of energy loss can lie far higher. Over 8 eV ε₁ often grazes zero, so the plasmon can be many eV wide, and another zero could have counted. Its energy hasn't been tested against measurement."], "caution": "The crystal's structure or ground state is in some doubt; see the notes after the results.", "structure": {"cell": {"a": 4.883, "c": 3.546}, "sites": [["Sc", "2e", 0, 0.5, 0.5], ["Mg", "1a", 0, 0, 0], ["Ag", "1c", 0.5, 0.5, 0]], "relaxed_in": "r²SCAN", "starting_structure": "a calculated one from the Alexandria database"}, "values": {"unscreened_plasma_energy_of_free_electrons_eV": 2.96, "least_unscreened_plasma_energy_over_polarisations_eV": 2.22, "polarisation_of_plasmon_and_onset": "along c", "lowest_plasmon_eV": 11.59, "interband_onset_eV": null, "reflectance_percent": {"450 nm": 48, "550 nm": 53, "633 nm": 53, "650 nm": 53}, "permittivity_at_633_nm": {"ε1": -3.0, "ε2": 14}, "interband_ε2": {"0.5 eV": 90, "0.75 eV": 50, "1 eV": 26, "1.25 eV": 20, "1.5 eV": 16, "2 eV": 13, "3 eV": 8.3, "5 eV": 7.0}, "plasmonic_quality_−ε1/ε2_at_633_nm": 0.22, "colour_CIELAB": {"L*": 77, "a*": 0, "b*": 5, "C*": 5}, "sunlight_absorbed_by_an_opaque_piece_percent": 42, "daylight_through_a_10_nm_film_percent": 35, "width_of_hyperbolic_range_eV": 0.0, "absorption_of_a_small_sphere_in_water_um2_per_um3": {"400 to 700 nm": 25, "700 to 1350 nm": 7.6}, "mean_interband_ε2_from_800_to_2500_nm": 36}, "ground_state": {"method": "r²SCAN", "program": "dft", "energy_above_hull_meV_per_atom": 19, "magnetic_order": "none"}, "notes_on_the_results": {"notes": ["The free electrons' plasma energy is 2.96 eV (2.2 across c and 4.1 along c). The plasmon is given for light polarised along c, where the crystal conducts best. That polarisation's ε₁ first rises through zero at 1.65 eV, but with an ε₂ of 11 that is too damped to count as a plasmon. The lowest zero that is sharp, or has little loss, is the plasmon at 11.59 eV.", "Up to 8 eV, the mean ε₂ of the transitions between bands has local peaks of 7.1 at 4.8 eV and 11 at 6.1 eV. For light polarised along c, the ε₂ of the transitions between bands is already over 1 at 0.3 eV, the lowest energy that is looked at, so no onset is given. A clear window, in which it stays under 1 just above the plasmon, is looked for only where the plasmon lies under 5 eV.", "At 633 nm, by axis, ε is −4.9 + 14i across c and 0.63 + 14i along c. Depending on the polarisation, it reflects 56% across c and 47% along c, a contrast of 9 points.", "Between 0.5 and 5 eV, a small sphere of it in water absorbs with its most prominent peak at 3.87 eV, where its cross-section for each volume is 61 μm² per μm³ and ε is −0.76 + 5.0i for the polarisation that absorbs most. The sphere's plasmon needs ε₁ near −3.5 and a small ε₂.", "From 1.66 eV to 2.10 eV, ε₁ is negative for one polarisation and positive for another, and that is the widest of several such stretches. But to count as hyperbolic it has to be larger in size than ε₂ in both, and no such range is 0.05 eV wide. Within that stretch it comes nearest at 1.76 eV, where ε is −5.4 + 16i across c and 1.6 + 13i along c.", "The remaining notes are on the crystal's structure and ground state.", "Another structure of this formula, one from Alexandria in space group P4/mmm too but with its atoms arranged differently, lies 8 meV per atom below the crystal."]}, "run_times": {"this_property": ["r²SCAN single point with independent-particle optics (4 atoms, 686 k-points, 62 bands, k·p interpolation between the k-points): 33 s on 4 vCPUs (AMD EPYC)."]}}